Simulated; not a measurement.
{"formula": "Zn2Fe(PO4)2", "space_group": "P-1", "property": "band gap and magnetic moments under pressure", "method": {"name": "r²SCAN+U (U = 2.5 eV on Fe), from cells of slightly less and more volume with the shape and atoms relaxed, at 0 K", "program": "dft", "known_error": "In our tests of r²SCAN on nine mostly stiff crystals without moments, the gap's dE/d ln V was on average 1.0 eV from the measured one and its dE/dP 7 meV per GPa, though a soft crystal's error per GPa can be many times that, and those tests say nothing of a magnet's slopes."}, "notes": ["The remaining notes are on the crystal's structure and ground state.", "The crystal's structure is within 0.1 Å of space group P-3.", "In our tests on oxides, the gap in r²SCAN with a U missed measured ones by 0.5 eV on average, and was about as often too wide as too narrow.", "r²SCAN+U can choose the wrong magnetic order, or give one to a crystal that really has none.", "With a U, an order of the d orbitals can distort a crystal far more than it really does."], "caution": "The crystal's structure or ground state is in some doubt; see the notes after the results.", "values": {"gap_slope_with_pressure_meV_per_GPa": -9.5, "gap_slope_with_log_volume_eV": 1.14, "least_direct_gap_slope_with_log_volume_eV": 1.71, "log_moment_slope_with_log_volume": -0.01, "hydrostatic_bulk_modulus_GPa": 120}, "structure": {"cell": {"a": 5.003, "b": 5.038, "c": 7.174, "alpha": 89.74, "beta": 89.59, "gamma": 60.46}, "sites": [["Zn", "2i", 0.3335, 0.3309, 0.7214], ["Fe", "1a", 0, 0, 0], ["P", "2i", 0.333, 0.3332, 0.2501], ["O", "2i", 0.0462, 0.3256, 0.1752], ["O", "2i", 0.327, 0.6257, 0.1753], ["O", "2i", 0.3335, 0.33, 0.459], ["O", "2i", 0.3732, 0.9501, 0.8259]], "relaxed_in": "r²SCAN+U (U = 2.5 eV on Fe)", "starting_structure": "a calculated one, made by putting other elements into a structure from the Materials Project or the Crystallography Open Database and relaxing it with the learned potential PET-OMat"}, "ground_state": {"method": "r²SCAN+U", "program": "dft", "energy_above_hull_meV_per_atom": 5, "band_gap_eV": 2.92, "magnetic_order": "ferromagnetic", "kind_of_order_is_decided_in_this_method": false}, "notes_on_the_results": {"notes": ["With 2% less and more volume (steps of 0.02 in ln V), and the shape and atoms relaxed, in the same magnetic order, the pressure changes by +2.54 and −2.26 GPa, which is a bulk modulus of 120 GPa. Each 1% of volume changes a by 0.28%, b by 0.36% and c by 0.40%, and the angles too.", "The r²SCAN+U gap changes by −19 meV when squeezed and by +26 meV when stretched, so dE/d ln V is 1.14 eV and dE/dP is −9.5 meV per GPa.", "The least direct gap changes by −31 meV when squeezed and by +38 meV when stretched, so its dE/d ln V is 1.71 eV and its dE/dP is −14.2 meV per GPa.", "The integral of the spin density's size, which is 0.31 μB per atom, changes by +0.01% when squeezed and by −0.01% when stretched, so d ln m/d ln V is −0.01. The net moment doesn't change.", "The remaining notes are on the crystal's structure and ground state.", "The crystal's relaxation began in space group P-3 with 13 atoms in the primitive cell, and didn't keep that symmetry.", "The magnetic order is undecided, since the lowest states are too close to rank with confidence.", "The gap depends on the order: in r²SCAN+U and on the same k-points, another state, with opposed spins and no net moment, has a gap that is 0.10 eV wider."]}, "run_times": {"this_property": ["r²SCAN+U relaxation in a fixed cell, 11 runs (13 atoms, 288 k-points, spin-polarised): from 30 s (1 step) to 2.3 min (6 steps) on 16 vCPUs (AMD EPYC), summing to 17 min.", "r²SCAN+U single point with band energies, 3 runs (13 atoms, 288 k-points, bands at 87 k-points, spin-polarised): 23 to 37 s each on 16 vCPUs (AMD EPYC), summing to 95 s.", "Together these used 5.0 vCPU-hours."]}}